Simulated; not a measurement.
{"material": "amorphous ZrO₂", "defect": "Ag in place of Zr", "method": "These results are calculated by density functional theory, in the hybrid HSE06 unless a key names another functional. The film is modelled by 6 periodic cells, with no surface, which were chosen from 12 for a low energy and a wide gap. First the learned potential PET-MAD-S 1.6 quenched them from the melt at about 70 K/ps, with springs to keep hot anions from pairing. r²SCAN then aged each by keeping whichever of over 100 local disturbances lowered it, and r²SCAN+rVV10 relaxed it to zero stress. Plain r²SCAN then relaxed its atoms once more. Each site is a random Zr atom of a cell. The film only relaxes about the defect, and isn't melted or annealed with it, so an impurity that was there during growth may be bonded otherwise. Our plane-wave PAW DFT code relaxed each charge at fixed volume and spin, first in r²SCAN (500 eV) from distorted starts and from the neighbouring charges' structures, and then in HSE06 (450 eV) from the best of those, at Γ. Spin–orbit coupling and zero-point motion are left out. Charged cells have Kumagai and Oba's correction, and vertical levels that of Gake et al., both in our own code, with the film's dielectric constants from perturbation theory in r²SCAN, at Γ in one to three of its cells.", "known_error": "In our tests, mostly on vacancies, H and main-group guests in oxides and nitrides, a site's thermodynamic level in HSE06 moved by 0.05 eV in VASP at the same structures (root mean square), by 0.2 in a cell four times as large, and by 0.2 with 60% more starts, which moved a mean of six sites by 0.1. Most hardly moved, and a few by 1 eV or more. Those starts moved HSE06's vertical levels by 0.4 eV, and formation energies in both HSE06 and r²SCAN by 0.2, apart from two sites in Si₃N₄. Where we compared them, HSE06's gaps of such cells lay from about 1.5 eV under measured ones (SiO₂ and AlN) to about 1 over (Nb₂O₅), so whether a level near an edge is in a real film's gap isn't settled.", "check_against_measurements": "In HSE06, eleven vertical levels in amorphous oxides were 0.9 eV from measured absorption, photoemission and detrapping energies (root mean square), which misses our bar of 0.6, though an absorption also has the attraction that these leave out. The error in a change was 1.2 eV, against 2.1 for predicting none. HSE06's thermodynamic levels in two silicate glasses failed against redox potentials in melts: under 80% of pairs were in order, and changes were worse than predicting none. A melt compensates each charge and these cells don't, and the errors follow the defect's charge, by about 1 eV for each unit.", "definitions": "A level is the Fermi level at which two relaxed charges are equal in energy, whatever barrier lies between them. A vertical level keeps the atoms of its first charge, and has no attraction between electron and hole. Each method's edges are its own highest filled and lowest empty levels of the same cell with nothing added. They can be tail states, and they and the film's own traps can lie on the miscoordinated atoms that a fast quench leaves. U is the level at which a charge gains an electron less that at which it loses one. It is given only at sites where every carrier is on or beside the defect, and the spin on the Ag changes in both steps with no bond between anions made or broken, so its mean needn't be the difference of the mean levels. A carrier counts as spread if under about half of it lies in a sphere of 15 atoms' volume. So small a cell can't hold a shallow, hydrogen-like state. A state with no unpaired electron is spin-restricted. Each method has its own state of each charge, which is the lowest that it found, except that one with a spread carrier has to be 0.7 eV lower to count, and one with a carrier trapped elsewhere 0.5 eV. Charges that weren't tried can be lower, as the film itself can trap further carriers. A bond is any contact within 0.45 Å of the covalent radii's sum that no third atom bridges at over 80°. Formation energies have the Fermi level at the method's own valence edge, and exchange atoms with fcc Ag and ω-Zr. They leave out what the glass itself gained, where undoing the defect shows a gain. If the Ag held all the change, its formal valence would be the charge plus 4.", "charges_tried": ["0", "−1", "−2", "−3"], "sites": 6, "levels": [{"charges": "0/−1", "above_valence_edge_in_hse06_ev": {"mean": 0.95, "standard_deviation": 0.28, "sites": 6}, "below_conduction_edge_in_hse06_ev": {"mean": 4.26, "standard_deviation": 0.25, "sites": 6}, "above_valence_edge_by_site_in_hse06_ev": [0.89, 0.93, 0.64, 0.73, 1.05, 1.44], "above_valence_edge_in_r2scan_ev": {"mean": 0.32, "standard_deviation": 0.23, "sites": 6}, "notes_on_hse06": ["At 5 of the 6 sites the spin changes on the atoms beside the Ag, and hardly on the Ag itself."]}, {"charges": "−1/−2", "above_valence_edge_in_hse06_ev": {"mean": 1.92, "standard_deviation": 0.2, "sites": 6}, "below_conduction_edge_in_hse06_ev": {"mean": 3.29, "standard_deviation": 0.2, "sites": 6}, "above_valence_edge_by_site_in_hse06_ev": [2.29, 1.88, 1.71, 1.86, 1.97, 1.79], "above_valence_edge_in_r2scan_ev": {"mean": 1.32, "standard_deviation": 0.18, "sites": 6}}, {"charges": "−2/−3", "above_valence_edge_in_hse06_ev": {"mean": 2.31, "standard_deviation": 0.35, "sites": 6}, "below_conduction_edge_in_hse06_ev": {"mean": 2.89, "standard_deviation": 0.37, "sites": 6}, "above_valence_edge_by_site_in_hse06_ev": [2.64, 2.64, 1.91, 2.59, 2.01, 2.09], "above_valence_edge_in_r2scan_ev": {"mean": 1.74, "standard_deviation": 0.31, "sites": 6}}], "vertical_levels": [{"from_charge": "0", "to_charge": "−1", "above_valence_edge_in_hse06_ev": {"mean": 2.31, "standard_deviation": 0.59, "sites": 6}, "below_conduction_edge_in_hse06_ev": {"mean": 2.9, "standard_deviation": 0.6, "sites": 6}, "above_valence_edge_by_site_in_hse06_ev": [1.98, 1.89, 1.68, 2.24, 3.05, 3.04]}, {"from_charge": "−1", "to_charge": "−2", "above_valence_edge_in_hse06_ev": {"mean": 3.25, "standard_deviation": 0.23, "sites": 6}, "below_conduction_edge_in_hse06_ev": {"mean": 1.96, "standard_deviation": 0.23, "sites": 6}, "above_valence_edge_by_site_in_hse06_ev": [3.53, 3.19, 3.06, 3.16, 3.55, 3.01]}, {"from_charge": "−2", "to_charge": "−1", "above_valence_edge_in_hse06_ev": {"mean": 0.72, "standard_deviation": 0.19, "sites": 6}, "below_conduction_edge_in_hse06_ev": {"mean": 4.49, "standard_deviation": 0.22, "sites": 6}, "above_valence_edge_by_site_in_hse06_ev": [0.99, 0.79, 0.54, 0.8, 0.46, 0.74]}, {"from_charge": "−2", "to_charge": "−3", "above_valence_edge_in_hse06_ev": {"mean": 3.68, "standard_deviation": 0.23, "sites": 6}, "below_conduction_edge_in_hse06_ev": {"mean": 1.53, "standard_deviation": 0.24, "sites": 6}, "above_valence_edge_by_site_in_hse06_ev": [3.99, 3.85, 3.44, 3.74, 3.42, 3.62]}, {"from_charge": "−3", "to_charge": "−2", "above_valence_edge_in_hse06_ev": {"mean": 1.07, "standard_deviation": 0.36, "sites": 6}, "below_conduction_edge_in_hse06_ev": {"mean": 4.14, "standard_deviation": 0.33, "sites": 6}, "above_valence_edge_by_site_in_hse06_ev": [1.37, 1.53, 0.56, 1.14, 0.96, 0.84]}], "u_by_charge_in_hse06_ev": {"−2": {"mean": 0.4, "standard_deviation": 0.29, "sites": 6}}, "states_in_hse06": [{"charge": "0", "sites_by_where_its_carriers_lie": {"on or beside the defect": 6}, "sites_where_it_is_the_lowest_of_the_charges_tried_somewhere_in_the_gap": 6, "sites_by_unpaired_electrons": {"1": 6}, "sites_by_element_with_most_spin": {"O": 5, "Ag": 1}, "sites_with_a_new_bond_between_anions": {"O–O": 1}, "spin_on_the_added_Ag_where_the_state_has_unpaired_electrons": {"mean": 0.1, "standard_deviation": 0.18, "sites": 6}, "bonds_of_the_added_Ag": {"O": {"mean_number": 4.5, "mean_length_angstrom": 2.07}}, "formation_energy_in_r2scan_ev": {"mean": 12.44, "standard_deviation": 0.59, "sites": 6}}, {"charge": "−1", "sites_by_where_its_carriers_lie": {"on or beside the defect": 6}, "sites_where_it_is_the_lowest_of_the_charges_tried_somewhere_in_the_gap": 6, "sites_by_unpaired_electrons": {"0": 6}, "bonds_of_the_added_Ag": {"O": {"mean_number": 4.5, "mean_length_angstrom": 2.05}}, "formation_energy_in_r2scan_ev": {"mean": 12.76, "standard_deviation": 0.69, "sites": 6}}, {"charge": "−2", "sites_by_where_its_carriers_lie": {"on or beside the defect": 6}, "sites_where_it_is_the_lowest_of_the_charges_tried_somewhere_in_the_gap": 6, "sites_by_unpaired_electrons": {"1": 6}, "sites_by_element_with_most_spin": {"Ag": 6}, "spin_on_the_added_Ag_where_the_state_has_unpaired_electrons": {"mean": 0.49, "standard_deviation": 0.02, "sites": 6}, "bonds_of_the_added_Ag": {"O": {"mean_number": 4.5, "mean_length_angstrom": 2.21}}, "formation_energy_in_r2scan_ev": {"mean": 14.08, "standard_deviation": 0.79, "sites": 6}}, {"charge": "−3", "sites_by_where_its_carriers_lie": {"on or beside the defect": 6}, "sites_where_it_is_the_lowest_of_the_charges_tried_somewhere_in_the_gap": 6, "sites_by_unpaired_electrons": {"0": 6}, "bonds_of_the_added_Ag": {"O": {"mean_number": 4.7, "mean_length_angstrom": 2.39}}, "formation_energy_in_r2scan_ev": {"mean": 15.83, "standard_deviation": 0.96, "sites": 6}}], "film": {"cells": 6, "atoms_in_a_cell": {"O": 72, "Zr": 36}, "atoms_of_all_its_cells_by_number_of_bonds_in_r2scan": {"O": {"2": 12, "3": 262, "4": 156, "5": 2}, "Zr": {"5": 6, "6": 79, "7": 109, "8": 21, "9": 1}}, "density_in_r2scan_rvv10_g_per_cm3": 5.51, "static_dielectric_constant_in_r2scan": 21.55, "electronic_dielectric_constant_in_r2scan": 4.72, "gap_in_hse06_ev": 5.21, "gap_in_r2scan_ev": 4.05, "cells_found_to_trap_one_hole_stably_with_nothing_added_in_hse06": "6 of 6", "level_of_that_hole_above_valence_edge_in_hse06_ev": {"mean": 0.97, "standard_deviation": 0.06, "sites": 6}, "cells_found_to_trap_one_electron_stably_with_nothing_added_in_hse06": "6 of 6", "level_of_that_electron_above_valence_edge_in_hse06_ev": {"mean": 4.61, "standard_deviation": 0.12, "sites": 6}}, "run_times": ["a batch of r²SCAN relaxations in our DFT code, 130 runs (108 atoms): 10 to 650 s each on 16 vCPUs (AMD EPYC, Intel Xeon).", "a batch of HSE06 relaxations in our DFT code, 43 runs (108 atoms): 41 to 2,964 s each on 16 vCPUs (AMD EPYC).", "a batch of HSE06 single points in our DFT code, 6 runs (108 atoms): 246 to 351 s each on 16 vCPUs (AMD EPYC)."]}